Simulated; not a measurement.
{"formula": "YPd2Cu", "space_group": "I4/mmm", "property": "relaxed structure and formation energy", "method": {"name": "r²SCAN", "program": "dft", "known_error": "On alloys and other crystals with few anions or none in our tests, it missed measured formation enthalpies by 0.05 eV per atom and volumes by 1.5% on average. Its competing phases and elements may have used any of our builds. Put on one zero, their energies agreed within 0.13 meV per atom in nine of ten, but about one magnetic run in fifty ended in another state."}, "notes": ["A learned potential took the relaxation's first steps, and DFT finished it. No distortion of lower symmetry was looked for, except any that an order of spins or orbitals brings, so the crystal may be unstable against one.", "The hull is built from a list of measured and predicted phases of these elements, in the same method. Most of those were relaxed by a learned potential and then loosely by DFT, which in a few left the potential's cell as it was.", "In our tests the cohesive energies of 22 transition metals missed by 0.4 eV per atom on average, and a compound carries its elements' errors in proportion.", "The states at the Fermi level are averaged over about 0.1 eV.", "The formation energy is relative to hcp Y (ferromagnetic in r²SCAN, unlike the real metal; the moments lower that metal by about 40 meV per Y atom), fcc Pd (ferromagnetic in r²SCAN, unlike the real metal; the moments lower that metal by about 10 meV per Pd atom) and fcc Cu."], "structure": {"cell": {"a": 4.175, "c": 7.756}, "sites": [["Y", "2a", 0, 0, 0], ["Pd", "4d", 0, 0.5, 0.25], ["Cu", "2b", 0, 0, 0.5]], "relaxed_in": "r²SCAN", "before_relaxation": {"source": "a calculated one from the Alexandria database", "space_group": "I4/mmm", "cell": {"a": 4.216, "c": 7.847}, "sites": [["Y", "2a", 0, 0, 0], ["Pd", "4d", 0, 0.5, 0.25], ["Cu", "2b", 0, 0, 0.5]]}}, "values": {"formation_energy_eV_per_atom": -0.62, "energy_above_hull_meV_per_atom": 84, "cohesive_energy_eV_per_atom": 4.67, "band_gap_eV": 0.0, "states_at_fermi_level_per_eV_per_atom": 0.28, "unenhanced_sommerfeld_coefficient_mJ_per_K2_per_mol_of_atoms": 0.65, "density_g_per_cm3": 8.98, "volume_Å3_per_atom": 16.9, "magnetic_order": "none", "dimensions_of_bonding": 3, "is_polar": false, "nearest_neighbours_Å": {"Pd–Cu": 2.85, "Y–Pd": 2.85}, "neighbours": {"Y": "8 Pd at 2.85 Å and 4 Cu at 2.95 Å [cuboctahedron]", "Pd": "4 Y at 2.85 Å, 4 Cu at 2.85 Å and 4 Pd at 2.95 Å [cuboctahedron]", "Cu": "8 Pd at 2.85 Å and 4 Y at 2.95 Å [cuboctahedron]"}, "lowest_mixture_of_other_formulas": [{"formula": "Y2Pd5Cu", "space_group": "Pbam", "share_of_atoms": 0.545, "formation_energy_eV_per_atom": -0.807, "structure_is_by_analogy": true}, {"formula": "YPdCu4", "space_group": "F-43m", "share_of_atoms": 0.273, "formation_energy_eV_per_atom": -0.35, "structure_is_by_analogy": true}, {"formula": "Y3Pd5", "space_group": "Cmcm", "share_of_atoms": 0.182, "formation_energy_eV_per_atom": -0.93, "structure_is_from": "Alexandria"}], "energy_above_that_mixture_meV_per_atom": 84}, "notes_on_the_results": {"notes": ["Another structure of this formula, one built by analogy in space group Fm-3m, lies 61 meV per atom above the crystal.", "No lower state came from starting with parallel spins."]}, "run_times": {"relaxation_and_ground_state": ["The learned potential PET-MAD, first guess at the structure, which DFT may not use (4 atoms): 13 s on 4 vCPUs (AMD EPYC).", "r²SCAN single point, 4 runs (4 atoms): from 3 s (128 k-points, spin-polarised) to 8 s (432 k-points, spin-polarised, light settings) on 4 vCPUs, summing to 20 s.", "r²SCAN relaxation (4 atoms, 600 k-points, 6 steps): 5 s on 4 vCPUs (AMD EPYC).", "r²SCAN relaxation (4 atoms, 3,456 k-points, 6 steps): 6 s on 16 vCPUs (AMD EPYC).", "r²SCAN single point with band energies (4 atoms, 800 k-points, bands at 301 k-points): 8 s on 4 vCPUs (AMD EPYC).", "Together these used 4.7 vCPU-minutes."]}}